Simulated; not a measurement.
{"formula": "SrLaBi", "space_group": "P4/nmm", "property": "magnetic ground state among collinear orders", "method": {"name": "r²SCAN+rVV10", "program": "dft", "known_error": "On metals with no moment on V to Ni or in an f shell in our tests, it told rightly whether a magnet has a net moment or is an antiferromagnet in 4 of 7, gave moments to 7 of 18 that have no magnetic order, and made weak magnets' moments several times too large. Its competing phases and elements may have used any of our builds. Put on one zero, their energies agreed within 0.13 meV per atom in nine of ten, but about one magnetic run in fifty ended in another state."}, "notes": ["The moments are spins alone, and a site's is that within a sphere whose radius is about 0.4 of its atom's shortest bond.", "The values with spin–orbit coupling rest on a further run, with no atom moved and the spins started along c. All the others leave it out."], "caution": "Some of these results are doubtful; see the notes after them.", "structure": {"origin_choice": 2, "cell": {"a": 4.825, "c": 9.298}, "sites": [["Sr", "2c", 0.25, 0.25, 0.3539], ["La", "2a", 0.75, 0.25, 0], ["Bi", "2c", 0.25, 0.25, 0.7266]], "relaxed_in": "r²SCAN+rVV10", "starting_structure": "a calculated one from the Alexandria database"}, "values": {"magnetic_order": "ferromagnetic", "kind_of_order_is_decided_in_this_method": false, "net_moment_μB_per_formula_unit": 0.09, "magnetisation_T": 0.009, "site_moments_μB": {"Sr": 0.04, "La": -0.1}, "spin_polarisation_at_fermi_level_percent": -76, "with_spin_orbit": {"net_spin_moment_μB_per_formula_unit": 0.14}, "without_it_on_the_same_k_points": {"net_spin_moment_μB_per_formula_unit": 0.14}, "list_of_orders": [{"order": "parallel spins", "energy_meV_per_magnetic_atom": 0}, {"order": "spins opposed in half of the La–La pairs at 3.41 Å and none at 9.30 Å", "energy_meV_per_magnetic_atom": 8.7}, {"order": "spins opposed in half of the La–La pairs at 3.41 Å and half at 9.30 Å", "energy_meV_per_magnetic_atom": 8.8}, {"order": "spins opposed in half of the La–La pairs at 3.41 Å and all at 9.30 Å", "energy_meV_per_magnetic_atom": 8.8}]}, "ground_state": {"method": "r²SCAN+rVV10", "program": "dft", "energy_above_hull_meV_per_atom": 35}, "notes_on_the_results": {"notes": ["By their coarse meshes of k-points, the list's energies can be several meV off.", "The polarisation is averaged over about 0.1 eV, and is negative since it favours the minority spin.", "The magnetic order is undecided, since a rougher run with opposed spins, which are slight within the atomic spheres, ended near or below parallel spins and wasn't followed up. The values are for the lowest of the other states. DFT often gives a metal weak moments that the real one lacks, so this one's may not be real.", "No state is clearly lower than this one, of those found from ten collinear starts. The list's distances and energies, per La, are from rougher runs with fewer k-points, on the structure relaxed from parallel spins. With the two compared states relaxed and with the full k-points, the best other state lies 5.7 meV per La higher. The list leaves out the state without moments, which lies at +14.5. One rougher run, whose opposed spins are slight within the atomic spheres, ended 1.8 meV per La below parallel spins, and isn't counted among the other states. So parallel spins may lead by less or not at all.", "Its states at the Fermi level have no value with spin–orbit coupling, since the ground state and the further runs with it and without it don't all have the same net moment, which may or may not be the coupling's doing."]}}